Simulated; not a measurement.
{"material": "amorphous TiO₂", "defect": "interstitial K", "method": "These results are calculated by density functional theory, in the hybrid HSE06 unless a key names another functional. The film is modelled by 6 periodic cells, with no surface, which were chosen from 8 for a low energy and a wide gap. First the learned potential PET-MAD-S 1.6 quenched them from the melt at about 50 K/ps, with springs to keep hot anions from pairing. r²SCAN then aged each by keeping whichever of over 100 local disturbances lowered it, and r²SCAN+rVV10 relaxed it to zero stress. Plain r²SCAN then relaxed its atoms once more. Each site is a random hollow of a cell. The film only relaxes about the defect, and isn't melted or annealed with it, so an impurity that was there during growth may be bonded otherwise. The search can move the defect by a bond or more, and to another place at each charge. Our plane-wave PAW DFT code relaxed each charge at fixed volume and spin, first in r²SCAN (500 eV) from distorted starts and from the neighbouring charges' structures, and then in HSE06 (450 eV) from the best of those, at Γ. Spin–orbit coupling and zero-point motion are left out. Charged cells have Kumagai and Oba's correction, and vertical levels that of Gake et al., both in our own code, with the film's dielectric constants from perturbation theory in r²SCAN, at Γ in one to three of its cells.", "known_error": "In our tests, mostly on vacancies, H and main-group guests in oxides and nitrides, a site's thermodynamic level in HSE06 moved by 0.05 eV in VASP at the same structures (root mean square), by 0.2 in a cell four times as large, and by 0.2 with 60% more starts, which moved a mean of six sites by 0.1. Most hardly moved, and a few by 1 eV or more. Those starts moved HSE06's vertical levels by 0.4 eV, and formation energies in both HSE06 and r²SCAN by 0.2, apart from two sites in Si₃N₄. Where we compared them, HSE06's gaps of such cells lay from about 1.5 eV under measured ones (SiO₂ and AlN) to about 1 over (Nb₂O₅), so whether a level near an edge is in a real film's gap isn't settled.", "check_against_measurements": "In HSE06, eleven vertical levels in amorphous oxides were 0.9 eV from measured absorption, photoemission and detrapping energies (root mean square), which misses our bar of 0.6, though an absorption also has the attraction that these leave out. The error in a change was 1.2 eV, against 2.1 for predicting none. HSE06's thermodynamic levels in two silicate glasses failed against redox potentials in melts: under 80% of pairs were in order, and changes were worse than predicting none. A melt compensates each charge and these cells don't, and the errors follow the defect's charge, by about 1 eV for each unit.", "definitions": "A level is the Fermi level at which two relaxed charges are equal in energy, whatever barrier lies between them. A vertical level keeps the atoms of its first charge, and has no attraction between electron and hole. Each method's edges are its own highest filled and lowest empty levels of the same cell with nothing added. They can be tail states, and they and the film's own traps can lie on the miscoordinated atoms that a fast quench leaves. U is the level at which a charge gains an electron less that at which it loses one. It is given only at sites where every carrier is on or beside the defect, and the spin on the K changes in both steps with no bond between anions made or broken, so its mean needn't be the difference of the mean levels. A carrier counts as spread if under about half of it lies in a sphere of 15 atoms' volume. So small a cell can't hold a shallow, hydrogen-like state. A state with no unpaired electron is spin-restricted. Each method has its own state of each charge, which is the lowest that it found, except that one with a spread carrier has to be 0.7 eV lower to count, and one with a carrier trapped elsewhere 0.5 eV. Charges that weren't tried can be lower, as the film itself can trap further carriers. A bond is any contact within 0.45 Å of the covalent radii's sum that no third atom bridges at over 80°. Formation energies have the Fermi level at the method's own valence edge, and exchange atoms with bcc K. They leave out what the glass itself gained, where undoing the defect shows a gain. If the K held all the change, its formal valence would be the charge.", "charges_tried": ["+1", "0"], "sites": 6, "levels": [{"charges": "+1/0", "above_valence_edge_in_hse06_ev": {"mean": 3.54, "standard_deviation": 0.06, "sites": 6}, "below_conduction_edge_in_hse06_ev": {"mean": 0.7, "standard_deviation": 0.03, "sites": 6}, "above_valence_edge_by_site_in_hse06_ev": [3.6, 3.54, 3.61, 3.53, 3.51, 3.44], "above_valence_edge_in_r2scan_ev": {"mean": 2.87, "standard_deviation": 0.04, "sites": 6}, "notes_on_hse06": ["At all 6 sites a carrier lies mainly on the film's atoms beyond the defect's first neighbours at charge 0, in a trap that the film has anyway or that the defect made."]}], "states_in_hse06": [{"charge": "+1", "sites_where_it_is_the_lowest_of_the_charges_tried_somewhere_in_the_gap": 6, "sites_by_unpaired_electrons": {"0": 6}, "bonds_of_the_added_K": {"O": {"mean_number": 8.7, "mean_length_angstrom": 2.7}}, "formation_energy_in_r2scan_ev": {"mean": -3.59, "standard_deviation": 1.52, "sites": 6}}, {"charge": "0", "sites_by_where_its_carriers_lie": {"some trapped elsewhere in the film": 6}, "sites_where_it_is_the_lowest_of_the_charges_tried_somewhere_in_the_gap": 6, "sites_by_unpaired_electrons": {"1": 6}, "sites_by_element_with_most_spin": {"Ti": 6}, "spin_on_the_added_K_where_the_state_has_unpaired_electrons": {"mean": 0.0, "standard_deviation": 0.0, "sites": 6}, "bonds_of_the_added_K": {"O": {"mean_number": 8.8, "mean_length_angstrom": 2.71}}, "formation_energy_in_r2scan_ev": {"mean": -0.72, "standard_deviation": 1.55, "sites": 6}}], "film": {"cells": 6, "atoms_in_a_cell": {"O": 72, "Ti": 36}, "atoms_of_all_its_cells_by_number_of_bonds_in_r2scan": {"O": {"2": 92, "3": 292, "4": 48}, "Ti": {"4": 3, "5": 57, "6": 137, "7": 19}}, "density_in_r2scan_rvv10_g_per_cm3": 3.85, "static_dielectric_constant_in_r2scan": 33.0, "electronic_dielectric_constant_in_r2scan": 5.6, "gap_in_hse06_ev": 4.24, "gap_in_r2scan_ev": 2.98, "cells_found_to_trap_one_hole_stably_with_nothing_added_in_hse06": "6 of 6", "level_of_that_hole_above_valence_edge_in_hse06_ev": {"mean": 1.12, "standard_deviation": 0.08, "sites": 6}, "cells_found_to_trap_one_electron_stably_with_nothing_added_in_hse06": "6 of 6", "level_of_that_electron_above_valence_edge_in_hse06_ev": {"mean": 3.54, "standard_deviation": 0.08, "sites": 6}}, "run_times": ["a batch of r²SCAN relaxations in our DFT code, 48 runs (108 to 109 atoms): 12 to 725 s each on 16 vCPUs (AMD EPYC, Intel Xeon).", "a batch of HSE06 relaxations in our DFT code, 26 runs (108 to 109 atoms): 32 to 839 s each on 16 vCPUs (AMD EPYC)."]}